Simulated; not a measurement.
{"formula": "Cs2PdH4", "space_group": "P4_2/mnm", "property": "electronic permittivity and Born charges", "method": {"name": "HSE06 perturbation theory, with the ions held, on the structure from r²SCAN+rVV10", "program": "dft", "known_error": "In our tests of HSE06 on 19 crystals without moments, the electronic permittivity was typically 2% from the measured one, and at worst 35% too low."}, "notes": ["The indices and the reflectance, at normal incidence, hold well below the gap and above the vibrations, and the polarisability is by Clausius and Mossotti's relation. A single permittivity is a mean over directions, and the single index and the reflectance follow from the mean electronic permittivity. The principal indices are listed lowest first, and the birefringence is their spread.", "Tensors have x along a and y in the plane of a and b, and a Born tensor is that of the atom at its site's listed position, with a row for each direction of the field. An element's sites are numbered in the structure's order.", "The structure's stability wasn't tested in HSE06.", "The remaining notes are on the crystal's structure and ground state.", "The gap in r²SCAN+rVV10 is typically 20 to 30% too narrow, by our tests."], "values": {"electronic_permittivity": 2.78, "refractive_index": 1.67, "principal_refractive_indices": [1.662, 1.662, 1.678], "birefringence": 0.015, "reflectance_below_the_gap": 0.063, "electronic_polarisability_Å3_per_formula_unit": 14.7, "electronic_permittivity_tensor": [[2.76, 0, 0], [0, 2.76, 0], [0, 0, 2.81]], "born_charges_e": [{"site": "Cs", "mean": 1.16, "tensor": [[1.19, 0.04, 0], [-0.04, 1.19, 0], [0, 0, 1.11]]}, {"site": "Pd", "mean": -0.51, "tensor": [[-0.69, 0.53, 0], [0.53, -0.69, 0], [0, 0, -0.15]]}, {"site": "H1", "mean": -0.46, "tensor": [[-0.19, 0.14, 0], [0.14, -0.19, 0], [0, 0, -0.98]]}, {"site": "H2", "mean": -0.45, "tensor": [[-0.65, -0.32, 0], [-0.32, -0.65, 0], [0, 0, -0.05]]}]}, "structure": {"cell": {"a": 6.139, "c": 8.751}, "sites": [["Cs", "4d", 0, 0.5, 0.25], ["Pd", "2a", 0, 0, 0], ["H", "4e", 0, 0, 0.1883], ["H", "4f", 0.19, 0.19, 0]], "relaxed_in": "r²SCAN+rVV10", "starting_structure": "a calculated one from the Materials Project"}, "ground_state": {"method": "r²SCAN+rVV10", "program": "dft", "energy_above_hull_meV_per_atom": 0, "magnetic_order": "none"}, "run_times": {"this_property": ["HSE06 single point (14 atoms, 8 k-points): 13 s on 16 vCPUs (AMD EPYC).", "HSE06 DFPT permittivity and Born charges with their ground state (14 atoms, 8 k-points, 8-point k-mesh for the field's response in a reduced basis, 2×2×2 k-mesh for the exact exchange in that response): 52 min on 32 vCPUs (Intel Xeon).", "Together these used 28 vCPU-hours."]}}